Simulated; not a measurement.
{"formula": "Sn2P2Se6", "space_group": "P2_1/c", "property": "Seebeck coefficient against doping and temperature", "of": {"carriers": "holes"}, "method": {"name": "Boltzmann equation at a constant relaxation time, on r²SCAN's bands with spin–orbit coupling and without rVV10", "program": "The DFT code and BoltzTraP2 26.3.1", "known_error": "In our only tests with gaps over 1 eV in r²SCAN, on three oxides and TiCoSb, whose gaps reach 2.2 eV, it fell short of all 14 measured coefficients, typically by a third. Our checks add no k-points between the lines that a note describes, so a value can occasionally be off by several times what they show, above all where many bands cross near an edge, as in a supercell."}, "notes": ["Each mass is that of one parabolic band with as many holes and the same conductivity or Seebeck coefficient.", "The values without an axis are for grains of all orientations side by side. In so low a symmetry the axes are the conductivity's principal ones, which are found anew at each doping and temperature.", "While one sign of carrier conducts, the coefficient depends on how the relaxation time changes with energy, and not on its length. The second set of values has scattering in proportion to the density of states, which in doped crystals missed measurements by more, nearly always falling short, and sometimes had the wrong sign.", "The highest power factor is sought among the dopings of 10¹⁷ to 10²¹ per cm³ that give the coefficient the carriers' own sign, and leave the Fermi level within 0.5 eV of the gap.", "Doping only moves the Fermi level in the static crystal's bands, which is crude at 10²¹ per cm³. Phonon drag and polarons are left out, and whether the crystal can be so doped or so heated isn't calculated.", "The remaining notes are on the crystal's structure and ground state.", "The gap in r²SCAN+rVV10 is typically 20 to 30% too narrow, by our tests."], "caution": "Some of these results are doubtful; see the notes after them.", "values": {"net_doping_per_cm3": [1e+18, 1e+19, 1e+20, 1e+21], "seebeck_coefficient_microvolt_per_K": {"300 K": [563, 366, 184, 70], "600 K": [676, 478, 285, 117], "900 K": [714, 532, 335, 148]}, "seebeck_coefficient_with_scattering_by_density_of_states_microvolt_per_K": {"300 K": [496, 299, 115, -10], "600 K": [595, 397, 203, 40], "900 K": [608, 459, 263, 85]}, "seebeck_coefficient_by_axis_microvolt_per_K": {"best conducting": {"300 K": [556, 359, 176, 61], "600 K": [664, 466, 272, 106], "900 K": [694, 519, 322, 137]}, "second": {"300 K": [560, 364, 182, 69], "600 K": [675, 477, 284, 119], "900 K": [726, 533, 336, 150]}, "third": {"300 K": [606, 409, 226, 96], "600 K": [718, 520, 325, 142], "900 K": [740, 563, 365, 170]}}, "conductivity_over_relaxation_time_1e18_per_ohm_m_s": {"300 K": [0.034, 0.33, 3.1, 19], "600 K": [0.021, 0.21, 2.0, 15], "900 K": [0.015, 0.15, 1.4, 12]}, "conductivity_over_relaxation_time_by_axis_1e18_per_ohm_m_s": {"best conducting": {"300 K": [0.051, 0.51, 4.6, 25], "600 K": [0.03, 0.3, 2.9, 19], "900 K": [0.02, 0.2, 1.9, 15]}, "second": {"300 K": [0.039, 0.39, 3.5, 21], "600 K": [0.025, 0.24, 2.3, 17], "900 K": [0.017, 0.17, 1.7, 13]}, "third": {"300 K": [0.01, 0.1, 1.0, 9.8], "600 K": [0.0093, 0.093, 0.92, 8.0], "900 K": [0.0078, 0.077, 0.76, 6.7]}}, "undoped_seebeck_coefficient_microvolt_per_K": {"600 K": -458, "900 K": -431}, "undoped_seebeck_coefficient_with_scattering_by_density_of_states_microvolt_per_K": {"600 K": -890, "900 K": -705}, "undoped_seebeck_coefficient_by_axis_microvolt_per_K": {"best conducting": {"600 K": -710, "900 K": -577}, "second": {"600 K": 335, "900 K": 50}, "third": {"600 K": -415, "900 K": -403}}, "undoped_conductivity_over_relaxation_time_1e18_per_ohm_m_s": {"600 K": 2.3e-05, "900 K": 0.0032}, "undoped_conductivity_over_relaxation_time_by_axis_1e18_per_ohm_m_s": {"best conducting": {"600 K": 4.5e-05, "900 K": 0.0062}, "second": {"600 K": 1.4e-05, "900 K": 0.0018}, "third": {"600 K": 1.2e-05, "900 K": 0.0017}}, "undoped_carriers_of_each_sign_per_cm3": {"600 K": 340000000000000.0, "900 K": 5.2e+16}, "fermi_level_below_the_valence_band_top_eV": {"300 K": [-0.1, -0.04, 0.03, 0.14], "600 K": [-0.28, -0.16, -0.04, 0.11], "900 K": [-0.49, -0.31, -0.13, 0.07]}, "conductivity_mass_in_electron_masses": {"300 K": [0.84, 0.85, 0.92, 1.5], "600 K": [1.3, 1.3, 1.4, 1.9], "900 K": [1.9, 1.9, 2.0, 2.4]}, "seebeck_mass_in_electron_masses": {"300 K": [1.7, 1.7, 1.8, 2.4], "600 K": [2.1, 2.1, 2.1, 2.2], "900 K": [2.1, 2.1, 2.1, 2.0]}, "highest_power_factor_over_relaxation_time_1e10_W_per_m_K2_s": {"300 K": 11, "600 K": 23, "900 K": 27}, "doping_at_that_power_factor_per_cm3": {"300 K": 3e+20, "600 K": 5e+20, "900 K": 6e+20}, "seebeck_coefficient_at_that_power_factor_microvolt_per_K": {"300 K": 127, "600 K": 169, "900 K": 184}, "gap_of_these_bands_eV": 1.35}, "structure": {"cell": {"a": 6.852, "b": 7.673, "c": 11.909, "beta": 124.36}, "sites": [["Sn", "4e", 0.2482, 0.128, 0.2891], ["P", "4e", 0.1224, 0.6062, 0.0673], ["Se", "4e", 0.1048, 0.1881, 0.9412], ["Se", "4e", 0.2912, 0.6985, 0.9646], ["Se", "4e", 0.3783, 0.0065, 0.7669]], "relaxed_in": "r²SCAN+rVV10", "starting_structure": "a measured one from the Crystallography Open Database"}, "ground_state": {"method": "r²SCAN+rVV10", "program": "dft", "energy_above_hull_meV_per_atom": 12, "magnetic_order": "none"}, "notes_on_the_results": {"notes": ["The undoped crystal's own electrons and holes change the coefficient by 10 μV/K or more up to 10¹⁸ per cm³ at 900 K, and the second set's often at heavier doping and lower temperature too. Those values hang on the gap, and on giving electrons and holes the same relaxation time. r²SCAN usually makes a gap too narrow. HSE06 gives these bands a gap of 1.67 eV.", "The bands have a gap of 1.35 eV, against a gap of 1.38 eV without spin–orbit coupling.", "Within 0.3 eV of their top, the valence bands have maxima at a point near k = (0, 0.31, 0) (2 valleys), at a point near k = (0.45, 0, −0.62) (2 valleys, 0.09 eV lower), at a point near k = (0.17, 0.5, −0.31) (2 valleys, 0.11 eV lower), at a point near k = (0, 0.17, 0) (2 valleys, 0.22 eV lower) and further off at other points. Here k is in the reciprocal axes of the conventional cell. Valleys with a barrier of under 15 meV between them count as one. Where two bands cross, the interpolation can make the crossing look like a valley.", "The sums count the calculated bands' states within 1.2 eV of the band edges, with BoltzTraP2's limit on the Fermi function's argument (fd._FD_XMAX) set to 60. For the second set, our script finds the mean squared velocity at each energy in bins of 0.005 meV, on up to eight randomly shifted k-meshes.", "BoltzTraP2 interpolated the bands from 2,031 k-points that symmetry leaves distinct, and misses further points near the edges by about 1 meV. The crystal's lattice planes lie up to 9.8 Å apart, so each k-point near a band edge was put on a line of 16 across the zone, at right angles to those planes. As a check, the sums were repeated with lines of half as many, and with a Fourier series that is smoother from one line to the next, each time with other random shifts. That changes the given tables of Seebeck coefficients and conductivities by 2% or less, with a coefficient's size taken as at least 86 μV/K and at most 500.", "The undoped values hang on the gap, and the coefficient above all on the assumption that electrons and holes have the same relaxation time. At 600 and 900 K they hold only for a perfect crystal, since a real one's defects can outnumber so few carriers. At 300 K so few carriers cross the gap that they aren't given."]}, "run_times": {"this_property": ["r²SCAN single point (20 atoms, 24 k-points): 20 s on 4 vCPUs (AMD EPYC).", "r²SCAN single point (20 atoms, 72 k-points): 13 s on 16 vCPUs (AMD EPYC).", "r²SCAN single point with band energies, 3 runs (20 atoms, 24 k-points): from 14 s (bands at 44 k-points) to 22 s (bands at 71 k-points) on 16 vCPUs (AMD EPYC), summing to 52 s.", "r²SCAN+SOC single point with band energies, 5 runs (20 atoms, 24 k-points): from 41 s (bands at 28 k-points) to 2.5 min (bands at 131 k-points) on 16 vCPUs (AMD EPYC), summing to 8.5 min.", "r²SCAN+SOC single point with band energies, 11 runs (20 atoms, 24 k-points): from 2.1 min to 4.2 min (both of those: bands at 147 k-points) on 16 vCPUs (Intel Xeon), summing to 33 min.", "BoltzTraP2, band interpolation and Boltzmann transport, 3 runs (20 atoms, 15 bands): from 13 s (1,018 irreducible k-points) to 43 s (2,031 irreducible k-points) on 4 vCPUs (AMD EPYC), summing to 87 s.", "BoltzTraP2, band interpolation and search for valleys (20 atoms, 15 bands, 414 irreducible k-points): 3 s on 4 vCPUs (AMD EPYC).", "Together these used 11 vCPU-hours."]}}